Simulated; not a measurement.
{"formula": "YV2B6", "space_group": "P6/mmm", "property": "optical response and colour of a metal", "method": {"name": "r²SCAN", "program": "dft", "known_error": "In our tests on 21 metals, its reflectance near 633 nm missed the measured one by 4 percentage points in the median, but by 19 to 28 in copper, TiN and AuAl₂, and in an earlier test by 38 in VN."}, "notes": ["The spectrum is that of independent particles, without local fields or spin–orbit coupling. The free electrons' damping isn't calculated, but taken as 0.1 eV. The transitions between bands are smeared by 0.1 eV, and their lifetimes, which would smooth peaks and dips, are left out.", "A reflectance is a flat surface's at normal incidence, and the colour is that of its mirror reflection in daylight. They and ε are means over polarisations. The film is free-standing and has that mean ε, and the sunlight is AM1.5G. The sphere is far smaller than the wavelength, and a value for a range is a mean over photon energy.", "These are the figures of the magnetic order that is given, and can change much with that order. The plasma energy and colour can be far off if the moments are false.", "The lowest plasmon is taken as the first energy at which ε₁ rises through zero with an ε₂ under 2, or under 5 if that zero is sharp. The strongest peak of energy loss can lie far higher. Over 8 eV ε₁ often grazes zero, so the plasmon can be many eV wide, and another zero could have counted. Its energy hasn't been tested against measurement."], "caution": "The crystal's structure or ground state is in some doubt; see the notes after the results.", "structure": {"cell": {"a": 5.329, "c": 3.423}, "sites": [["Y", "1a", 0, 0, 0], ["V", "2c", "1/3", "2/3", 0], ["B", "6k", 0.3418, 0, 0.5]], "relaxed_in": "r²SCAN", "starting_structure": "a guess, made by putting other elements into a known structure and scaling its cell"}, "values": {"unscreened_plasma_energy_of_free_electrons_eV": 3.45, "least_unscreened_plasma_energy_over_polarisations_eV": 3.32, "polarisation_of_plasmon_and_onset": "along c", "lowest_plasmon_eV": 8.65, "interband_onset_eV": null, "reflectance_percent": {"450 nm": 48, "550 nm": 50, "633 nm": 51, "650 nm": 51}, "permittivity_at_633_nm": {"ε1": 5.3, "ε2": 21}, "interband_ε2": {"0.5 eV": 26, "0.75 eV": 25, "1 eV": 19, "1.25 eV": 24, "1.5 eV": 22, "2 eV": 20, "3 eV": 13, "5 eV": 8.5}, "colour_CIELAB": {"L*": 76, "a*": 0, "b*": 2, "C*": 2}, "sunlight_absorbed_by_an_opaque_piece_percent": 49, "daylight_through_a_10_nm_film_percent": 24, "width_of_hyperbolic_range_eV": 0.0, "absorption_of_a_small_sphere_in_water_um2_per_um3": {"400 to 700 nm": 14, "700 to 1350 nm": 4.6}, "mean_interband_ε2_from_800_to_2500_nm": 23}, "ground_state": {"method": "r²SCAN", "program": "dft", "energy_above_hull_meV_per_atom": 172, "magnetic_order": "antiferromagnetic"}, "notes_on_the_results": {"notes": ["The free electrons' plasma energy is 3.45 eV (3.3 across c and 3.7 along c). The plasmon is given for light polarised along c, where the crystal conducts best. That polarisation's ε₁ first rises through zero at 0.74 eV, but with an ε₂ of 29 that is too damped to count as a plasmon. The lowest zero that is sharp, or has little loss, is the plasmon at 8.65 eV.", "Up to 8 eV, the mean ε₂ of the transitions between bands has local peaks of 25 at 1.3 eV and 12 at 6.0 eV. For light polarised along c, the ε₂ of the transitions between bands is already over 1 at 0.3 eV, the lowest energy that is looked at, so no onset is given. A clear window, in which it stays under 1 just above the plasmon, is looked for only where the plasmon lies under 5 eV.", "At 633 nm, depending on the polarisation, it reflects 50% across c and 53% along c, a contrast of 3 points.", "Between 0.5 and 5 eV, a small sphere of it in water absorbs with its most prominent peak at 3.68 eV, where its cross-section for each volume is 36 μm² per μm³ and ε is 0.66 + 8.1i for the polarisation that absorbs most. The sphere's plasmon needs ε₁ near −3.5 and a small ε₂.", "From 5.99 eV to 6.85 eV, ε₁ is negative for one polarisation and positive for another, and that is the widest of several such stretches. But to count as hyperbolic it has to be larger in size than ε₂ in both, and no such range is 0.05 eV wide. Within that stretch it comes nearest at 6.44 eV, where ε is 3.0 + 8.7i across c and −3.8 + 8.5i along c.", "The remaining notes are on the crystal's structure and ground state.", "Only some starts reach its moments, and DFT often gives such a metal moments that the real one lacks, so this one's may not be real."]}, "run_times": {"this_property": ["r²SCAN single point with independent-particle optics (18 atoms, 648 k-points, 147 bands, k·p interpolation between the k-points, spin-polarised): 56 s on 16 vCPUs (AMD EPYC)."]}}